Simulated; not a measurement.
{"formula": "Li2SiO3", "space_group": "Cmc2_1", "property": "spin–orbit splittings at the band edges", "method": {"name": "r²SCAN with spin–orbit coupling", "program": "dft", "known_error": "In our tests on 11 semiconductors with no atom heavier than tellurium, r²SCAN's split-off energies were typically 5% under the measured ones (in Carrier and Wei, arXiv:cond-mat/0403409), while its gaps are usually too narrow, and its spin splittings have had only one test against measurement (Sakano et al., arXiv:1205.3005)."}, "notes": ["The bands, and so the gap, were made self-consistent with spin–orbit coupling, with no atom moved.", "Coordinates of k are in the reciprocal axes of the conventional cell.", "The remaining notes are on the crystal's structure and ground state.", "The gap in r²SCAN is typically 20 to 30% too narrow, by our tests."], "values": {"r²SCAN_gap_without_the_coupling_eV": 6.07, "r²SCAN_gap_with_the_coupling_eV": 6.07, "valence_top_at": "zone-boundary point k = (0, 0, 0.5)", "conduction_bottom_at": "Γ", "valence_spin_splitting_meV": 0, "conduction_spin_splitting_meV": 0, "conduction_spin_splitting_coefficient_α_eV_Å": "under 0.05"}, "structure": {"cell": {"a": 9.353, "b": 5.364, "c": 4.665}, "sites": [["Li", "8b", 0.1741, 0.1562, 0], ["Si", "4a", 0, 0.3281, 0.4959], ["O", "4a", 0, 0.3845, 0.8503], ["O", "8b", 0.1452, 0.1901, 0.4128]], "relaxed_in": "r²SCAN", "starting_structure": "a measured one from the Crystallography Open Database"}, "ground_state": {"method": "r²SCAN", "program": "dft", "energy_above_hull_meV_per_atom": 0, "magnetic_order": "none"}, "notes_on_the_results": {"notes": ["Without the coupling, neither edge is a threefold level that lies clear of the other bands, so no split-off energy is given.", "Spins at the valence edge: the band's two branches lie within 1 meV of each other. At the zone-boundary point k = (0, 0, 0.5) the level is fourfold, or nearly, so no one linear coefficient describes it.", "Spins at the conduction edge: the band's two branches lie within 1 meV of each other. Near Γ they have no splitting that is linear in k, or one with a coefficient under 0.05 eV Å."]}, "run_times": {"this_property": ["r²SCAN+SOC single point with band energies (12 atoms, 96 k-points, with a search for the band edges over many further k-points): 12 s on 16 vCPUs (AMD EPYC)."]}}